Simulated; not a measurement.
{"material": "β-Al₀.₂₅In₀.₂₅Ga₁.₅O₃/β-Al₀.₂₅Ga₁.₇₅O₃ on β-Al₀.₂₅In₀.₂₅Ga₁.₅O₃(001)", "family": "junctions of β-Ga₂O₃'s alloys", "design": {"substrate": "beta-Al0.25In0.25Ga1.5O3", "face": "001", "first": "beta-Al0.25In0.25Ga1.5O3", "second": "beta-Al0.25Ga1.75O3"}, "junction": "β-Al₀.₂₅In₀.₂₅Ga₁.₅O₃/β-Al₀.₂₅Ga₁.₇₅O₃ on β-Al₀.₂₅In₀.₂₅Ga₁.₅O₃(001)", "structure": "β-gallia", "substrate": "β-Al₀.₂₅In₀.₂₅Ga₁.₅O₃", "face": "(001)", "method": {"program": "dft", "version": "0.2.0 for most permittivities and relaxations of superlattices", "settings": "PAW at 520 eV. Each layer is relaxed in r²SCAN as a strained bulk crystal. Its band edges are those of a dielectric-dependent hybrid, which is PBE0 with its share of exact exchange set once to the inverse of the layer's electronic permittivity in r²SCAN. r²SCAN adds the shifts from a finer k-mesh and from spin–orbit coupling. The potentials at the atoms of an r²SCAN superlattice line up the two layers, whose middles are held while the interfaces relax, and the barriers are the mean of its two interfaces'."}, "check_against_measurements": {"summary": "The barrier for electrons was compared with 10 measured junctions of β-(Al,Ga)₂O₃ on β-Ga₂O₃ (Bhuiyan et al., 2020, 2021 and 2023; Wakabayashi et al., 2018), each a valence offset from photoemission plus measured gaps, with up to 52% Al, which was rounded to eighths. Its mean error was 0.07 eV in a value and 0.12 eV in a change between two junctions, but nine of the ten come from one laboratory and are uncertain by 0.15 to 0.2 eV, and four are on (100), which isn't offered here since its calculated value depends by up to 0.2 eV on where the alloy's cell is cut. The barrier for holes, on which the type of alignment rests, failed its check, and the face's effect, alloys with In or more Al, other substrates and the gaps are unchecked.", "properties": {"barrier for electrons": {"bar": "met", "least_change_taken_as_resolved": "0.2 eV"}}, "failed": {"barrier for holes": "an error in a change of 0.133 eV, against a bar of 0.06 and 0.125 for predicting no change"}}, "warnings": "An alloy is one small ordered cell, the interfaces are undoped, and the atoms don't vibrate. Whether a layer could be grown, or would relax its strain, separate or take another structure, is untested.", "definitions": "The barrier for electrons is the second layer's conduction edge less the first's, and that for holes is the first's valence edge less the second's. Of the four methods, the last is the result, and the only one that the check against measurements speaks of. The substrate only sets the lattice in the plane. Strain is positive under tension, against a lattice that in an alloy is interpolated linearly between calculated ones.", "barriers_from_the_first_layer_into_the_second_eV": {"r²SCAN": {"electrons": 0.136, "holes": -0.043}, "HSE06": {"electrons": 0.15, "holes": -0.038}, "dielectric-dependent hybrid": {"electrons": 0.156, "holes": -0.029}, "that hybrid with spin–orbit coupling": {"electrons": 0.156, "holes": -0.03}}, "calculated_alignment": "between straddling and staggered, as one barrier is under 0.1 eV", "layers": [{"material": "β-Al₀.₂₅In₀.₂₅Ga₁.₅O₃", "is_an_ordered_model_of_an_alloy": true, "strains_along_the_cell_vectors_in_the_plane_percent": [0.0, 0.0], "principal_strains_in_the_plane_percent": [0.0, 0.0], "strain_along_the_growth_percent": 0.16, "mean_bonds_A": {"In–O": 2.14, "Al–O": 1.955, "Ga–O": 2.011, "Ga–O in tetrahedra": 1.848}, "electronic_permittivity_r2scan": 3.71, "share_of_exact_exchange": 0.27, "orbitals_of_the_edges_r2scan": {"valence": {"O 2p": 0.985, "Ga 3d": 0.011}, "conduction": {"O 2s": 0.302, "O 2p": 0.036, "In 5s": 0.122, "Al 3s": 0.038, "Ga 4s": 0.487, "Ga 4p": 0.013}}, "gap_eV": {"r²SCAN": 2.893, "HSE06": 4.008, "dielectric-dependent hybrid": 4.928, "that hybrid with spin–orbit coupling": 4.929}, "structure_before_relaxing_A": {"symbols": ["O", "O", "O", "O", "O", "O", "O", "O", "O", "O", "O", "O", "In", "Al", "Ga", "Ga", "Ga", "Ga", "Ga", "Ga"], "cell": [[12.38, 0.0, 0.0], [0.0, 3.07, 0.0], [-1.348384, 0.0, 5.68015]], "positions": [[1.894378, 0.0, 0.624816], [8.084378, 1.535, 0.624816], [5.793945, 0.0, 1.459799], [11.983945, 1.535, 1.459799], [9.649016, 0.0, 2.482226], [3.459016, 1.535, 2.482226], [1.3826, 0.0, 3.197924], [7.5726, 1.535, 3.197924], [5.23767, 0.0, 4.220351], [-0.95233, 1.535, 4.220351], [9.137238, 0.0, 5.055333], [2.947238, 1.535, 5.055333], [7.747407, 0.0, 1.783567], [1.557407, 1.535, 1.783567], [3.284208, 0.0, 3.896583], [9.474208, 1.535, 3.896583], [10.989381, 0.0, 1.164431], [4.799381, 1.535, 1.164431], [0.042234, 0.0, 4.515719], [6.232234, 1.535, 4.515719]]}, "structure_after_relaxing_A": {"symbols": ["O", "O", "O", "O", "O", "O", "O", "O", "O", "O", "O", "O", "In", "Al", "Ga", "Ga", "Ga", "Ga", "Ga", "Ga"], "cell": [[12.38, 0.0, 0.0], [0.0, 3.07, 0.0], [-1.350723, 0.0, 5.689154]], "positions": [[1.855267, 0.0, 0.689841], [8.114694, 1.535, 0.459941], [5.616814, 0.0, 1.367651], [12.089455, 1.535, 1.506473], [9.784693, -0.0, 2.576974], [3.341977, 1.535, 2.42601], [1.357458, 0.0, 3.165947], [7.619156, 1.535, 3.327483], [5.161015, -0.0, 4.138998], [-0.874483, 1.535, 4.291693], [9.281339, -0.0, 5.152354], [2.883675, 1.535, 4.986502], [7.722464, 0.0, 1.797744], [1.530525, 1.535, 1.805012], [3.231987, -0.0, 3.832072], [9.588934, 1.535, 4.002942], [11.103322, -0.0, 1.247394], [4.640288, 1.535, 1.086315], [0.102582, -0.0, 4.574603], [6.141607, 1.535, 4.45559]]}}, {"material": "β-Al₀.₂₅Ga₁.₇₅O₃", "is_an_ordered_model_of_an_alloy": true, "strains_along_the_cell_vectors_in_the_plane_percent": [1.49, 1.55], "principal_strains_in_the_plane_percent": [1.49, 1.55], "strain_along_the_growth_percent": -0.89, "mean_bonds_A": {"Al–O": 1.96, "Ga–O": 2.009, "Ga–O in tetrahedra": 1.853}, "electronic_permittivity_r2scan": 3.69, "share_of_exact_exchange": 0.271, "orbitals_of_the_edges_r2scan": {"valence": {"O 2p": 0.986, "Ga 3d": 0.011}, "conduction": {"O 2s": 0.31, "O 2p": 0.026, "Al 3s": 0.041, "Ga 4s": 0.614, "Ga 4p": 0.009}}, "gap_eV": {"r²SCAN": 2.986, "HSE06": 4.121, "dielectric-dependent hybrid": 5.054, "that hybrid with spin–orbit coupling": 5.055}, "structure_before_relaxing_A": {"symbols": ["O", "O", "O", "O", "O", "O", "O", "O", "O", "O", "O", "O", "Al", "Ga", "Ga", "Ga", "Ga", "Ga", "Ga", "Ga"], "cell": [[12.38, 0.0, 0.0], [0.0, 3.07, 0.0], [-1.371341, 0.0, 5.566323]], "positions": [[1.891852, 0.0, 0.612296], [8.081852, 1.535, 0.612296], [5.788045, 0.0, 1.430545], [11.978045, 1.535, 1.430545], [9.638984, 0.0, 2.432483], [3.448984, 1.535, 2.432483], [1.369675, 0.0, 3.13384], [7.559675, 1.535, 3.13384], [5.220613, 0.0, 4.135778], [-0.969387, 1.535, 4.135778], [9.116806, 0.0, 4.954027], [2.926806, 1.535, 4.954027], [7.740199, 0.0, 1.747825], [1.550199, 1.535, 1.747825], [3.26846, 0.0, 3.818497], [9.45846, 1.535, 3.818497], [10.984675, 0.0, 1.141096], [4.794675, 1.535, 1.141096], [0.023984, 0.0, 4.425227], [6.213984, 1.535, 4.425227]]}, "structure_after_relaxing_A": {"symbols": ["O", "O", "O", "O", "O", "O", "O", "O", "O", "O", "O", "O", "Al", "Ga", "Ga", "Ga", "Ga", "Ga", "Ga", "Ga"], "cell": [[12.38, 0.0, 0.0], [0.0, 3.07, 0.0], [-1.406181, 0.0, 5.567207]], "positions": [[1.838091, -0.0, 0.595404], [8.003946, 1.535, 0.653822], [5.858084, 0.0, 1.457481], [11.963931, 1.535, 1.433004], [9.552743, -0.0, 2.379692], [3.44382, 1.535, 2.420403], [1.366887, 0.0, 3.149559], [7.537613, 1.535, 3.111632], [5.206306, 0.0, 4.138588], [-1.027169, 1.535, 4.109577], [9.095366, 0.0, 4.948459], [2.958566, 1.535, 4.985203], [7.713601, -0.0, 1.749611], [1.529626, 1.535, 1.7431], [3.280337, 0.0, 3.83467], [9.423041, 1.535, 3.799383], [10.972543, -0.0, 1.154546], [4.859118, 1.535, 1.186875], [-0.0341, -0.0, 4.391562], [6.195837, 1.535, 4.429497]]}}], "superlattice": {"thicknesses_A": {"β-Al₀.₂₅Ga₁.₇₅O₃": 13.9, "β-Al₀.₂₅In₀.₂₅Ga₁.₅O₃": 14.2}, "atoms_held": [1, 4, 7, 10, 13, 16, 19, 21, 23, 25, 26, 28, 31, 34, 37, 39, 41, 44, 46, 48, 51, 53, 54, 56, 58, 60, 63, 66, 69, 72, 75, 78, 80, 82, 85, 88, 91, 93, 95, 98], "structure_before_relaxing_A": {"symbols": ["O", "O", "O", "O", "O", "O", "O", "O", "O", "O", "O", "O", "O", "O", "O", "O", "O", "O", "O", "O", "O", "O", "O", "O", "O", "O", "O", "O", "O", "O", "Al", "Al", "Al", "Ga", "Ga", "Ga", "Ga", "Ga", "Ga", "Ga", "Ga", "Ga", "Ga", "Ga", "Ga", "Ga", "Ga", "Ga", "Ga", "Ga", "O", "O", "O", "O", "O", "O", "O", "O", "O", "O", "O", "O", "O", "O", "O", "O", "O", "O", "O", "O", "O", "O", "O", "O", "O", "O", "O", "O", "O", "O", "In", "In", "Al", "Al", "Ga", "Ga", "Ga", "Ga", "Ga", "Ga", "Ga", "Ga", "Ga", "Ga", "Ga", "Ga", "Ga", "Ga", "Ga", "Ga"], "cell": [[12.38, 0.0, 0.0], [0.0, 3.07, 0.0], [5.48774, 0.0, 28.140903]], "positions": [[1.838091, 0.0, 0.595404], [12.81191, 0.0, 6.162611], [11.405729, 0.0, 11.729818], [8.003946, 1.535, 0.653822], [6.597765, 1.535, 6.221029], [5.191584, 1.535, 11.788236], [5.858084, 0.0, 1.457481], [4.451903, 0.0, 7.024688], [3.045722, 0.0, 12.591895], [11.963931, 1.535, 1.433004], [10.55775, 1.535, 7.000211], [9.151569, 1.535, 12.567418], [9.552743, 0.0, 2.379692], [8.146562, 0.0, 7.946899], [6.740381, 0.0, 13.514106], [3.44382, 1.535, 2.420403], [2.037639, 1.535, 7.98761], [13.011458, 1.535, 13.554817], [1.366887, 0.0, 3.149559], [12.340706, 0.0, 8.716766], [7.537613, 1.535, 3.111632], [6.131432, 1.535, 8.678839], [5.206306, 0.0, 4.138588], [3.800125, 0.0, 9.705795], [11.352831, 1.535, 4.109577], [9.94665, 1.535, 9.676784], [9.095366, 0.0, 4.948459], [7.689185, 0.0, 10.515666], [2.958566, 1.535, 4.985203], [13.932385, 1.535, 10.55241], [7.713601, 0.0, 1.749611], [6.30742, 0.0, 7.316818], [4.901239, 0.0, 12.884025], [1.529626, 1.535, 1.7431], [12.503445, 1.535, 7.310307], [11.097264, 1.535, 12.877514], [3.280337, 0.0, 3.83467], [1.874156, 0.0, 9.401877], [9.423041, 1.535, 3.799383], [8.01686, 1.535, 9.36659], [10.972543, 0.0, 1.154546], [9.566362, 0.0, 6.721753], [8.160181, 0.0, 12.28896], [4.859118, 1.535, 1.186875], [3.452937, 1.535, 6.754082], [14.426756, 1.535, 12.321289], [12.3459, 0.0, 4.391562], [10.939719, 0.0, 9.958769], [6.195837, 1.535, 4.429497], [4.789656, 1.535, 9.996704], [10.044453, 0.0, 17.452436], [8.69373, 0.0, 23.14159], [3.92388, 1.535, 17.222536], [14.953157, 1.535, 22.91169], [13.806, 0.0, 18.130246], [12.455277, 0.0, 23.8194], [7.898641, 1.535, 18.269068], [6.547918, 1.535, 23.958222], [5.593879, 0.0, 19.339569], [16.623156, 0.0, 25.028723], [11.531163, 1.535, 19.188605], [10.18044, 1.535, 24.877759], [10.897367, 0.0, 14.239388], [9.546644, 0.0, 19.928542], [8.195921, 0.0, 25.617696], [4.779065, 1.535, 14.400924], [15.808342, 1.535, 20.090078], [14.457619, 1.535, 25.779232], [14.700924, 0.0, 15.212439], [13.350201, 0.0, 20.901593], [11.999478, 0.0, 26.590747], [8.665426, 1.535, 15.365134], [7.314703, 1.535, 21.054288], [5.96398, 1.535, 26.743442], [6.441248, 0.0, 16.225795], [5.090525, 0.0, 21.914949], [16.119802, 0.0, 27.604103], [12.423584, 1.535, 16.059943], [11.072861, 1.535, 21.749097], [9.722138, 1.535, 27.438251], [15.91165, 0.0, 18.560339], [14.560927, 0.0, 24.249493], [9.719711, 1.535, 18.567607], [8.368988, 1.535, 24.256761], [12.771896, 0.0, 14.905513], [11.421173, 0.0, 20.594667], [10.07045, 0.0, 26.283821], [6.748843, 1.535, 15.076383], [5.39812, 1.535, 20.765537], [16.427397, 1.535, 26.454691], [6.912508, 0.0, 18.009989], [5.561785, 0.0, 23.699143], [12.829474, 1.535, 17.84891], [11.478751, 1.535, 23.538064], [9.642491, 0.0, 15.648044], [8.291768, 0.0, 21.337198], [6.941045, 0.0, 27.026352], [3.301516, 1.535, 15.529031], [14.330793, 1.535, 21.218185], [12.98007, 1.535, 26.907339]]}, "structure_after_relaxing_A": {"symbols": ["O", "O", "O", "O", "O", "O", "O", "O", "O", "O", "O", "O", "O", "O", "O", "O", "O", "O", "O", "O", "O", "O", "O", "O", "O", "O", "O", "O", "O", "O", "Al", "Al", "Al", "Ga", "Ga", "Ga", "Ga", "Ga", "Ga", "Ga", "Ga", "Ga", "Ga", "Ga", "Ga", "Ga", "Ga", "Ga", "Ga", "Ga", "O", "O", "O", "O", "O", "O", "O", "O", "O", "O", "O", "O", "O", "O", "O", "O", "O", "O", "O", "O", "O", "O", "O", "O", "O", "O", "O", "O", "O", "O", "In", "In", "Al", "Al", "Ga", "Ga", "Ga", "Ga", "Ga", "Ga", "Ga", "Ga", "Ga", "Ga", "Ga", "Ga", "Ga", "Ga", "Ga", "Ga"], "cell": [[12.38, 0.0, 0.0], [0.0, 3.07, 0.0], [5.48774, 0.0, 28.140903]], "positions": [[1.873851, 0.0, 0.594922], [12.81191, 0.0, 6.162611], [11.392242, -0.0, 11.738365], [7.963305, 1.535, 0.647314], [6.597765, 1.535, 6.221029], [5.221669, 1.535, 11.80204], [5.835049, -0.0, 1.416977], [4.451903, 0.0, 7.024688], [3.072315, 0.0, 12.612754], [11.978899, 1.535, 1.451627], [10.55775, 1.535, 7.000211], [9.139035, 1.535, 12.578334], [9.543414, -0.0, 2.370963], [8.146562, 0.0, 7.946899], [6.767557, 0.0, 13.577451], [3.449083, 1.535, 2.413853], [2.037639, 1.535, 7.98761], [13.014589, 1.535, 13.540599], [1.371227, 0.0, 3.151062], [12.340706, 0.0, 8.716766], [7.529417, 1.535, 3.103643], [6.131432, 1.535, 8.678839], [5.210395, -0.0, 4.128987], [3.800125, 0.0, 9.705795], [11.349188, 1.535, 4.109067], [9.94665, 1.535, 9.676784], [9.095366, 0.0, 4.948459], [7.691605, 0.0, 10.524391], [2.958566, 1.535, 4.985203], [13.943892, 1.535, 10.556746], [7.692134, -0.0, 1.750304], [6.30742, 0.0, 7.316818], [4.94465, 0.0, 12.915293], [1.541728, 1.535, 1.739698], [12.503445, 1.535, 7.310307], [11.071485, 1.535, 12.889828], [3.282523, 0.0, 3.833425], [1.874156, 0.0, 9.401877], [9.420627, 1.535, 3.79798], [8.01686, 1.535, 9.36659], [10.988645, 0.0, 1.171879], [9.566362, 0.0, 6.721753], [8.153053, 0.0, 12.309914], [4.830843, 1.535, 1.143041], [3.452937, 1.535, 6.754082], [14.444863, 1.535, 12.323817], [12.3459, 0.0, 4.391562], [10.937601, 0.0, 9.966524], [6.195837, 1.535, 4.429497], [4.795049, 1.535, 10.010634], [10.022249, -0.0, 17.441876], [8.69373, 0.0, 23.14159], [3.966356, 1.535, 17.221551], [14.953157, 1.535, 22.91169], [13.806, 0.0, 18.130246], [12.447054, -0.0, 23.81331], [7.898641, 1.535, 18.269068], [6.556192, 1.535, 23.975665], [5.593879, 0.0, 19.339569], [16.604843, -0.0, 25.000776], [11.531163, 1.535, 19.188605], [10.196432, 1.535, 24.898895], [10.920172, 0.0, 14.28895], [9.546644, 0.0, 19.928542], [8.227371, 0.0, 25.633252], [4.767966, 1.535, 14.269377], [15.808342, 1.535, 20.090078], [14.438488, 1.535, 25.795707], [14.740145, 0.0, 15.279392], [13.350201, 0.0, 20.901593], [12.059191, 0.0, 26.620028], [8.611886, 1.535, 15.321062], [7.314703, 1.535, 21.054288], [5.921928, 1.535, 26.712752], [6.413097, -0.0, 16.200956], [5.090525, 0.0, 21.914949], [16.038954, -0.0, 27.537711], [12.431701, 1.535, 16.072976], [11.072861, 1.535, 21.749097], [9.837116, 1.535, 27.499322], [15.91165, 0.0, 18.560339], [14.530985, -0.0, 24.250722], [9.719711, 1.535, 18.567607], [8.38997, 1.535, 24.261055], [12.821766, 0.0, 14.938468], [11.421173, 0.0, 20.594667], [10.120345, 0.0, 26.324939], [6.669634, 1.535, 15.031119], [5.39812, 1.535, 20.765537], [16.390615, 1.535, 26.402843], [6.903233, -0.0, 17.991892], [5.561785, 0.0, 23.699143], [12.836518, 1.535, 17.853021], [11.478751, 1.535, 23.538064], [9.596962, -0.0, 15.642269], [8.291768, 0.0, 21.337198], [6.906869, -0.0, 26.956145], [3.368829, 1.535, 15.506786], [14.330793, 1.535, 21.218185], [13.016526, 1.535, 27.013324]]}}, "run_times": ["r²SCAN relaxation of a strained layer in the DFT code, 2 runs (20 atoms): 51 to 63 s each on 16 vCPUs (AMD EPYC).", "r²SCAN bands and permittivity of a strained layer in the DFT code, 2 runs (20 atoms): 77 to 201 s each on 16 vCPUs (AMD EPYC, Intel Xeon).", "r²SCAN, HSE06, dielectric-dependent hybrid and spin–orbit levels of a strained layer in the DFT code, 2 runs (20 atoms): 73 to 81 s each on 16 vCPUs (AMD EPYC).", "r²SCAN relaxation of the superlattice (100 atoms): 131 s on 16 vCPUs (Intel Xeon)."]}